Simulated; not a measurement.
{"formula": "ScIrGa4Al", "space_group": "P4/mmm", "property": "optical response and colour of a metal", "method": {"name": "r²SCAN", "program": "dft", "known_error": "In our tests on 21 metals, its reflectance near 633 nm missed the measured one by 4 percentage points in the median, but by 19 to 28 in copper, TiN and AuAl₂, and in an earlier test by 38 in VN."}, "notes": ["The spectrum is that of independent particles, without local fields or spin–orbit coupling. The free electrons' damping isn't calculated, but taken as 0.1 eV. The transitions between bands are smeared by 0.1 eV, and their lifetimes, which would smooth peaks and dips, are left out.", "A reflectance is a flat surface's at normal incidence, and the colour is that of its mirror reflection in daylight. They and ε are means over polarisations. The film is free-standing and has that mean ε, and the sunlight is AM1.5G. The sphere is far smaller than the wavelength, and a value for a range is a mean over photon energy.", "The lowest plasmon is taken as the first energy at which ε₁ rises through zero with an ε₂ under 2, or under 5 if that zero is sharp. The strongest peak of energy loss can lie far higher. Over 8 eV ε₁ often grazes zero, so the plasmon can be many eV wide, and another zero could have counted. Its energy hasn't been tested against measurement."], "structure": {"cell": {"a": 4.237, "c": 6.621}, "sites": [["Sc", "1a", 0, 0, 0], ["Ir", "1b", 0, 0, 0.5], ["Ga", "4i", 0, 0.5, 0.2927], ["Al", "1c", 0.5, 0.5, 0]], "relaxed_in": "r²SCAN", "starting_structure": "a calculated one from the Open Quantum Materials Database"}, "values": {"unscreened_plasma_energy_of_free_electrons_eV": 5.09, "least_unscreened_plasma_energy_over_polarisations_eV": 4.35, "polarisation_of_plasmon_and_onset": "across c", "lowest_plasmon_eV": 15.25, "interband_onset_eV": null, "reflectance_percent": {"450 nm": 49, "550 nm": 55, "633 nm": 58, "650 nm": 59}, "permittivity_at_633_nm": {"ε1": -2.9, "ε2": 20}, "interband_ε2": {"0.5 eV": 42, "0.75 eV": 36, "1 eV": 33, "1.25 eV": 28, "1.5 eV": 25, "2 eV": 20, "3 eV": 13, "5 eV": 9.7}, "plasmonic_quality_−ε1/ε2_at_633_nm": 0.14, "colour_CIELAB": {"L*": 79, "a*": -1, "b*": 6, "C*": 6}, "sunlight_absorbed_by_an_opaque_piece_percent": 40, "daylight_through_a_10_nm_film_percent": 23, "width_of_hyperbolic_range_eV": 0.0, "absorption_of_a_small_sphere_in_water_um2_per_um3": {"400 to 700 nm": 16, "700 to 1350 nm": 5.1}, "mean_interband_ε2_from_800_to_2500_nm": 32}, "ground_state": {"method": "r²SCAN", "program": "dft", "energy_above_hull_meV_per_atom": 64, "magnetic_order": "none"}, "notes_on_the_results": {"notes": ["The free electrons' plasma energy is 5.09 eV (5.4 across c and 4.4 along c). The plasmon is given for light polarised across c, where the crystal conducts best. That polarisation's ε₁ first rises through zero at 2.70 eV, but with an ε₂ of 11 that is too damped to count as a plasmon. The lowest zero that is sharp, or has little loss, is the plasmon at 15.25 eV.", "For light polarised across c, the ε₂ of the transitions between bands is already over 1 at 0.3 eV, the lowest energy that is looked at, so no onset is given. A clear window, in which it stays under 1 just above the plasmon, is looked for only where the plasmon lies under 5 eV.", "At 633 nm, by axis, ε is −5.7 + 18i across c and 2.8 + 25i along c. Depending on the polarisation, it reflects 59% across c and 56% along c, a contrast of 3 points.", "The absorption of a small sphere of it in water has no strong, clear peak between 0.5 and 5 eV, but rises to 54 μm² per μm³ by 5 eV. The sphere's plasmon needs ε₁ near −3.5 and a small ε₂.", "From 2.71 eV to 4.14 eV, ε₁ is negative for one polarisation and positive for another, and that is the widest of several such stretches. But to count as hyperbolic it has to be larger in size than ε₂ in both, and no such range is 0.05 eV wide. Within that stretch it comes nearest at 3.76 eV, where ε is 3.0 + 13i across c and −3.2 + 12i along c."]}, "run_times": {"this_property": ["r²SCAN single point with independent-particle optics (7 atoms, 500 k-points, 89 bands, k·p interpolation between the k-points): 57 s on 4 vCPUs (AMD EPYC)."]}}